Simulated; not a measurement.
{"formula": "Cd2Zn2TeSe3", "space_group": "C2", "property": "band gap under pressure", "method": {"name": "r²SCAN+rVV10, from cells of slightly less and more volume with the shape and atoms relaxed, at 0 K", "program": "dft", "known_error": "In our tests of r²SCAN on nine mostly stiff crystals without moments, the gap's dE/d ln V was on average 1.0 eV from the measured one and its dE/dP 7 meV per GPa, though a soft crystal's error per GPa can be many times that."}, "notes": ["The slopes leave out spin–orbit coupling, which can change them.", "The remaining notes are on the crystal's structure and ground state.", "The gap in r²SCAN+rVV10 is typically 20 to 30% too narrow, by our tests.", "With spin–orbit coupling a gap in r²SCAN+rVV10 is usually too narrow, so it needn't be nearer the real one than the gap without."], "structure": {"cell": {"a": 13.194, "b": 6.001, "c": 6.009, "beta": 116.52}, "sites": [["Cd", "4c", 0.1294, 0, 0.869], ["Zn", "4c", 0.1299, 0.5229, 0.3917], ["Te", "2a", 0, 0.2897, 0], ["Se", "2b", 0, 0.7364, 0.5], ["Se", "4c", 0.2499, 0.2645, 0.7224]], "relaxed_in": "r²SCAN+rVV10", "starting_structure": "a calculated one from the Open Quantum Materials Database"}, "values": {"gap_slope_with_pressure_meV_per_GPa": 51.0, "gap_slope_with_log_volume_eV": -2.9, "least_direct_gap_slope_with_log_volume_eV": -2.9, "hydrostatic_bulk_modulus_GPa": 56.8}, "ground_state": {"method": "r²SCAN+rVV10", "program": "dft", "energy_above_hull_meV_per_atom": 25, "band_gap_eV": 1.27, "band_gap_with_spin_orbit_eV": 1.13, "magnetic_order": "none"}, "notes_on_the_results": {"notes": ["With 2% less and more volume (steps of 0.02 in ln V), and the shape and atoms relaxed, the pressure changes by +1.19 and −1.08 GPa, which is a bulk modulus of 56.8 GPa. Each 1% of volume changes a by 0.37%, b by 0.31% and c by 0.31%, and the angles too.", "The r²SCAN+rVV10 gap changes by +58 meV when squeezed and by −58 meV when stretched, so dE/d ln V is −2.90 eV and dE/dP is 51.0 meV per GPa.", "The gap stays direct, so the least direct gap has nearly the same slope."]}, "run_times": {"this_property": ["r²SCAN+rVV10 relaxation in a fixed cell, 7 runs (8 atoms, 200 k-points): from 11 s (1 step) to 30 s (4 steps) on 16 vCPUs (AMD EPYC), summing to 2.4 min.", "r²SCAN+rVV10 single point with band energies, 3 runs (8 atoms, bands at 48 k-points): from 18 s (50 k-points) to 19 s (48 k-points) on 4 vCPUs (AMD EPYC), summing to 56 s.", "Together these used 42 vCPU-minutes."]}}